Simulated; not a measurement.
{"formula": "LiYbAs", "space_group": "Pnma", "property": "surface energy and work function", "of": {"face": "(1 0 0)", "termination": "Yb, with Li at 0.91 Å beneath it as cut"}, "method": {"name": "r²SCAN on a slab", "program": "dft", "known_error": "In our r²SCAN tests, work functions were 0.2 eV too low on average and up to 0.7 (37 faces of 16 crystals), and five elements' mean surface energies within 21% of measurement; compounds' are untested."}, "notes": ["The surface stress is rough: in our test on one face of a metal, it went from 0.8 to 1.9 N/m with the mesh and the thickness.", "The cut breaks 17.9 Li–Yb (3.08 to 3.35 Å), 11.9 Yb–As (3.01 Å) and 6.0 Li–As (2.73 Å) bonds per nm², for the two new faces together.", "The slab is bare and stoichiometric. A learned potential (PET-OMat) chose its cut and starting positions, from which r²SCAN relaxed it. A reconstruction may have been missed, and no other thickness was tried.", "The values leave out spin–orbit coupling.", "The remaining notes are on the crystal's structure and ground state.", "A real form can lie above another if it is made at high pressure or temperature. DFT can also misrank two forms, as r²SCAN puts rutile above anatase, and hcp Co above bcc.", "r²SCAN binds trivalent Yb too weakly, by about 0.6 eV for each Yb atom beyond its usual error, and divalent YbCl₂ by 0.4, in our tests against measurement."], "caution": "Some of these results are doubtful; see the notes after them.", "structure": {"cell": {"a": 7.106, "b": 4.242, "c": 7.906}, "sites": [["Li", "4c", 0.1469, 0.25, 0.0662], ["Yb", "4c", 0.0192, 0.25, 0.6943], ["As", "4c", 0.2651, 0.25, 0.3937]], "relaxed_in": "r²SCAN", "starting_structure": "a calculated one from the Materials Project", "slab": {"atoms": 24, "thickness_A": 14.2, "surface_cell": {"a": 4.24, "b": 7.91, "gamma": 90.0}}}, "values": {"surface_energy_J_per_m2": 0.91, "work_function_eV": 2.54, "tensile_surface_stress_averaged_over_directions_N_per_m": 0.7, "outer_atoms_move_out_from_slab_middle_A": {"Yb": -0.16}}, "ground_state": {"method": "r²SCAN", "program": "dft", "energy_above_hull_meV_per_atom": 9, "magnetic_order": "none"}, "notes_on_the_results": {"notes": ["Another cut of this face gives 1.22 J/m², as the mean of its two sides.", "Another cut of this face, which the learned potential puts about as low or lower, wasn't calculated to the end or failed a check.", "The remaining notes are on the crystal's structure and ground state.", "The crystal lies 9 meV per atom above another structure of this formula, one from our own calculations in space group P-62m.", "r²SCAN puts ytterbium's filled 4f states too high, which often closes a gap. In that functional the crystal's electrons nearly fill whole bands, so the real one may well be a semiconductor.", "Spin–orbit coupling takes the ground state's density of states at the Fermi level from 0.19 to 3.85 per eV per atom. So large a change may come from a sharp peak, and is then unreliable."]}, "run_times": {"this_property": ["The learned potential PET-OMat, first guess at the structure, which DFT may not use (12 atoms): 10 s on 4 vCPUs (AMD EPYC).", "The learned potential PET-OMat, screening and relaxations of candidate slabs, 3 runs (at most 112 atoms): from 55 s (1 face) to 4.5 min (13 faces) on 16 vCPUs (AMD EPYC), summing to 6.5 min.", "r²SCAN relaxation in a fixed cell, 5 runs (cell with vacuum): from 40 s (24 atoms, 45 k-points, 5 steps) to 4.7 min (48 atoms, 27 k-points, 6 steps) on 16 vCPUs (Intel Xeon), summing to 10 min.", "r²SCAN single point, 9 runs: from 20 s (12 atoms, 910 k-points) to 4.4 min (36 atoms, 78 k-points, cell with vacuum) on 16 vCPUs, summing to 13 min.", "Together these used 7.8 vCPU-hours.", "These runs were for 5 cuts of its faces together."]}}